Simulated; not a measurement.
{"formula": "USc2NbC4", "space_group": "P2/m", "property": "optical response and colour of a metal", "method": {"name": "r²SCAN", "program": "dft", "known_error": "In our tests on 21 metals, its reflectance near 633 nm missed the measured one by 4 percentage points in the median, but by 19 to 28 in copper, TiN and AuAl₂, and in an earlier test by 38 in VN."}, "notes": ["The spectrum is that of independent particles, without local fields or spin–orbit coupling. The free electrons' damping isn't calculated, but taken as 0.1 eV. The transitions between bands are smeared by 0.1 eV, and their lifetimes, which would smooth peaks and dips, are left out.", "A reflectance is a flat surface's at normal incidence, and the colour is that of its mirror reflection in daylight. They and ε are means over polarisations. The film is free-standing and has that mean ε, and the sunlight is AM1.5G. The sphere is far smaller than the wavelength, and a value for a range is a mean over photon energy.", "The lowest plasmon is taken as the first energy at which ε₁ rises through zero with an ε₂ under 2, or under 5 if that zero is sharp. The strongest peak of energy loss can lie far higher. Over 8 eV ε₁ often grazes zero, so the plasmon can be many eV wide, and another zero could have counted. Its energy hasn't been tested against measurement.", "The remaining notes are on the crystal's structure and ground state.", "In our tests against measurement, r²SCAN bound uranium's carbides too weakly, by 0.05 to 0.3 eV per atom, and most where they have least carbon.", "DFT can miss strong correlation in the 5f bands of uranium, so the real states at the Fermi level may be quite different."], "structure": {"cell": {"a": 5.69, "b": 3.327, "c": 5.794, "beta": 109.22}, "sites": [["U", "1a", 0, 0, 0], ["Sc", "1e", 0.5, 0.5, 0], ["Sc", "1g", 0.5, 0, 0.5], ["Nb", "1f", 0, 0.5, 0.5], ["C", "2m", 0.2331, 0, 0.7432], ["C", "2n", 0.2342, 0.5, 0.2548]], "relaxed_in": "r²SCAN", "starting_structure": "a calculated one from the Alexandria database"}, "values": {"unscreened_plasma_energy_of_free_electrons_eV": 3.15, "least_unscreened_plasma_energy_over_polarisations_eV": 2.58, "polarisation_of_plasmon_and_onset": "in the direction in which the crystal conducts best", "lowest_plasmon_eV": 19.32, "interband_onset_eV": null, "reflectance_percent": {"450 nm": 44, "550 nm": 47, "633 nm": 44, "650 nm": 44}, "permittivity_at_633_nm": {"ε1": 10, "ε2": 15}, "interband_ε2": {"0.5 eV": 7.7, "0.75 eV": 7.3, "1 eV": 11, "1.25 eV": 17, "1.5 eV": 17, "2 eV": 15, "3 eV": 14, "5 eV": 8.6}, "colour_CIELAB": {"L*": 74, "a*": -3, "b*": 2, "C*": 4}, "sunlight_absorbed_by_an_opaque_piece_percent": 54, "daylight_through_a_10_nm_film_percent": 25, "width_of_hyperbolic_range_eV": 0.0, "absorption_of_a_small_sphere_in_water_um2_per_um3": {"400 to 700 nm": 12, "700 to 1350 nm": 4.3}, "mean_interband_ε2_from_800_to_2500_nm": 12}, "ground_state": {"method": "r²SCAN", "program": "dft", "energy_above_hull_meV_per_atom": 7, "magnetic_order": "none"}, "notes_on_the_results": {"notes": ["The free electrons' plasma energy is 3.15 eV (3.5 at 3° from a, 3.3 along b and 2.6 nearly perpendicular to the ab plane). The plasmon is given for light polarised in the direction in which the crystal conducts best. That polarisation's ε₁ first rises through zero at 0.78 eV, but with an ε₂ of 7.2 that is too damped to count as a plasmon. The lowest zero that is sharp, or has little loss, is the plasmon at 19.32 eV.", "Up to 8 eV, the mean ε₂ of the transitions between bands has a local peak of 19 at 2.3 eV. For light polarised in the direction in which the crystal conducts best, the ε₂ of the transitions between bands is already over 1 at 0.3 eV, the lowest energy that is looked at, so no onset is given. A clear window, in which it stays under 1 just above the plasmon, is looked for only where the plasmon lies under 5 eV.", "At 633 nm, depending on the polarisation, the reflectance runs from 40 to 47%, a contrast of 8 points by the unrounded values.", "The absorption of a small sphere of it in water has no strong, clear peak between 0.5 and 5 eV, but rises to 42 μm² per μm³ by 5 eV. The sphere's plasmon needs ε₁ near −3.5 and a small ε₂.", "From 5.68 eV to 6.55 eV, ε₁ is negative for one polarisation and positive for another, and that is the widest of several such stretches. But to count as hyperbolic it has to be larger in size than ε₂ in both, and no such range is 0.05 eV wide. Within that stretch it comes nearest at 5.84 eV, where ε is −0.59 + 8.6i along b and 1.4 + 9.0i perpendicular to the ab plane.", "Correlation, which makes the electrons of a narrow f band heavier, is left out, so the real plasma energies are probably lower. r²SCAN misplaces the f levels of uranium, so the transitions from or to them are unreliable."]}, "run_times": {"this_property": ["r²SCAN single point with independent-particle optics (8 atoms, 616 k-points, 308-point k-mesh for the optics, 95 bands, k·p interpolation between the k-points): 97 s on 4 vCPUs (Intel Xeon)."]}}